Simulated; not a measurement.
{"formula": "Ba2Eu2Cu2Ti2O11", "space_group": "P4/mmm", "property": "band gap", "method": {"name": "HSE06, without phonons or spin–orbit coupling", "program": "dft", "known_error": "In our tests on 44 magnetic insulators of 3d metals, HSE06 missed the measured gap, mostly an edge of absorption, by 0.7 eV on average, and was usually too wide."}, "notes": ["Whether the gap is direct is judged in the zone of the magnetic cell, which is twice as large as the crystal's primitive cell and folds its bands.", "HSE06 can hold up moments and open a false gap in a compound of more than divalent copper that is really a metal.", "HSE06 with spin–orbit coupling isn't set up here for magnets.", "Spin–orbit coupling, which is left out, splits a partly filled f shell, and may change this gap markedly.", "The remaining notes are on the crystal's structure and ground state.", "r²SCAN can make the volume of a compound of divalent Eu 5% too small. It also binds trivalent Eu too weakly, by about 0.6 eV for each Eu atom beyond its usual error, in our test against measurement. r²SCAN binds monovalent Cu in oxides too weakly against divalent Cu and the metal, by about 0.1 eV for each Cu atom in our test against measurement. So it makes Cu₂O unstable against CuO and Cu, though the real one is stable.", "r²SCAN can give a metal moments that are too large, or that the real one lacks, and can choose the wrong order."], "caution": "Some of these results are doubtful; see the notes after them.", "structure": {"cell": {"a": 3.893, "c": 15.688}, "sites": [["Ba", "2g", 0, 0, 0.264], ["Eu", "1a", 0, 0, 0], ["Eu", "1b", 0, 0, 0.5], ["Cu", "2h", 0.5, 0.5, 0.3928], ["Ti", "2h", 0.5, 0.5, 0.1257], ["O", "1c", 0.5, 0.5, 0], ["O", "2h", 0.5, 0.5, 0.245], ["O", "4i", 0, 0.5, 0.115], ["O", "4i", 0, 0.5, 0.4058]], "relaxed_in": "r²SCAN", "starting_structure": "a calculated one from the Materials Project"}, "values": {"band_gap_eV": 0.11, "gap_type": "indirect", "least_direct_gap_eV": 0.16, "band_gap_with_spin_orbit_eV": null}, "ground_state": {"method": "r²SCAN", "program": "dft", "energy_above_hull_meV_per_atom": 10, "band_gap_eV": 0.0, "magnetic_order": "antiferromagnetic"}, "notes_on_the_results": {"notes": ["HSE06's state is the lower of two that were found with the d or f orbitals filled differently, by 45 meV per atom.", "The remaining notes are on the crystal's structure and ground state.", "Its Eu has a moment of about 6 μB, which marks it as trivalent, or nearly so. The real trivalent ion has no moment in its ground state, since its orbital moment, which is left out here, cancels its spin. r²SCAN also puts its one empty majority-spin 4f level at or just above the Fermi level, which closes any real gap or makes it far too narrow.", "r²SCAN puts europium's filled 4f states too high, which often closes a gap. In that functional the crystal's electrons nearly fill whole bands, so the real one may well be a semiconductor."]}, "run_times": {"this_property": ["HSE06 single point with band energies, 5 runs (38 atoms, 36 k-points, spin-polarised): from 17 min to 40 min (both of those: bands at 4 k-points) on 32 vCPUs (AMD EPYC), summing to 2.5 h.", "PBEsol+U single point, 2 runs (38 atoms, 9 k-points, spin-polarised): 18 to 26 s each on 4 vCPUs (AMD EPYC).", "PBEsol+U search for the lowest filling of the orbitals (38 atoms, 9 k-points, spin-polarised, light settings): 8.1 min on 4 vCPUs (AMD EPYC).", "Together these used 81 vCPU-hours."]}}